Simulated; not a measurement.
{"formula": "Mg6NiCu5", "space_group": "Immm", "property": "orbital make-up of the electronic states", "method": {"name": "r²SCAN, with Löwdin's projections of the states", "program": "our DFT code", "known_error": "In our tests on 61 crystals, our DFT code and VASP agreed within 0.05 eV on a centre and 1 point on a share nine times in ten, but another choice of orbitals often changes a share by 10 to 60% of itself, and typically moves a centre by 0.1 eV, or by 0.3 for an early metal's d and 0.7 for a metal's p."}, "notes": ["Our DFT code projects the states on free atoms' orbitals, made orthogonal by Löwdin's method, and our own script averages over energy, so counts and shares are approximate.", "A shell's centre is the mean energy of the middle 80% of its filled states, over all its element's atoms, and its marks are the means around their 10% and 90% points. Its count includes its share of the bonds, so a formally empty shell has one too.", "Energies are from the Fermi level, and states are counted down to −12 eV. A shell may have gaps between its marks, so its centre is a mean and needn't be a level. Weight in a distant band can pull a mark far out, and the centre too.", "Densities of states are of both spins, and are converged to about 5%, except beside narrow peaks and in dips. Those at the Fermi level are averaged over about 0.1 eV, so beside a steep edge they take in its tail."], "caution": "Some of these results are doubtful; see the notes after them.", "values": {"filled_shells": {"Ni 3d": {"electrons_per_atom": 9.1, "centre_eV": -1.44, "lower_mark_eV": -2.3, "upper_mark_eV": -0.8}, "Cu 3d": {"electrons_per_atom": 9.9, "centre_eV": -3.19, "lower_mark_eV": -3.8, "upper_mark_eV": -2.6}}, "states_at_the_fermi_level_per_eV_per_atom": 0.33, "mean_states_per_eV_per_atom_in_ranges_from_the_fermi_level": {"−1.5 to 0 eV": 0.64, "−0.3 to 0 eV": 0.36, "0 to 0.3 eV": 0.31, "0 to 1.5 eV": 0.27}, "shares_at_the_fermi_level_percent": {"Ni 3d": 15, "Cu 3d": 8, "the rest": 78}, "states_at_the_fermi_level_per_eV_per_atom_of_its_element": {"Ni 3d": 0.58, "Cu 3d": 0.059}}, "structure": {"cell": {"a": 4.38, "b": 6.219, "c": 13.153}, "sites": [["Mg", "4g", 0, 0.2447, 0], ["Mg", "8l", 0, 0.2526, 0.3357], ["Ni", "2b", 0, 0.5, 0.5], ["Cu", "2c", 0.5, 0.5, 0], ["Cu", "4i", 0, 0, 0.1674], ["Cu", "4j", 0.5, 0, 0.3324]], "relaxed_in": "r²SCAN", "starting_structure": "a calculated one from the Alexandria database"}, "ground_state": {"method": "r²SCAN", "program": "our DFT code", "energy_above_hull_meV_per_atom": 58, "magnetic_order": "none"}, "notes_on_the_results": {"notes": ["Within 1.5 eV of the Fermi level the density of states, per eV and atom and averaged over about 0.1 eV, is highest (1.70) at −1.40 eV. It stays above half of that from −1.63 to −1.23 eV, which reaches beyond those 1.5 eV. Within 1.5 eV of the Fermi level it is lowest (0.25) at the upper end of that range.", "The rest of the states lies in shells that aren't named, such as most elements' outer s, or in no orbital, as between the atoms. At the Fermi level it is so large that the named shells are a poor description. Most metals' empty p shells aren't projected on, so their neighbours' counts and shares take in part of that weight.", "The remaining notes are on the crystal's structure and ground state.", "The crystal's relaxation began in space group C2/m with 12 atoms in the primitive cell, and ended within 0.03 Å of the higher symmetry of space group Immm."]}, "run_times": {"this_property": ["Our DFT code, r²SCAN single point with density of states (12 atoms, 441 k-points, 2,304-point k-mesh for the density of states): 1.9 min on 16 vCPUs (Intel Xeon)."]}}